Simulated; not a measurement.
{"formula": "NbFe4Rh", "space_group": "F-43m", "property": "magnetic moments under pressure", "method": {"name": "r²SCAN, from cells of slightly less and more volume with the shape and atoms relaxed, at 0 K", "program": "dft", "known_error": "In our tests of r²SCAN on three strongly magnetic metals, the net moment's fall with pressure was within 12% of the measured one in two of them, but three times too small in YFe₂, and in 29 crystals whose d ln m/d ln V was 1 or more, another meta-GGA found no magnetic order in half, and typically differed by a factor of two in the rest."}, "notes": ["The remaining notes are on the crystal's structure and ground state.", "r²SCAN puts the magnetic metals Cr, Fe and Co too low in energy beside many of their compounds, so one that has been made can seem unstable, most of all where that element is among its competing phases.", "r²SCAN can give a metal moments that are too large, or that the real one lacks, and can choose the wrong order."], "caution": "The crystal's structure or ground state is in some doubt; see the notes after the results.", "values": {"log_moment_slope_with_log_volume": 0.97, "hydrostatic_bulk_modulus_GPa": 184}, "structure": {"cell": {"a": 6.792}, "sites": [["Nb", "4a", 0, 0, 0], ["Fe", "16e", 0.6248, 0.6248, 0.6248], ["Rh", "4c", 0.25, 0.25, 0.25]], "relaxed_in": "r²SCAN", "starting_structure": "a calculated one from the Alexandria database"}, "ground_state": {"method": "r²SCAN", "program": "dft", "energy_above_hull_meV_per_atom": 61, "magnetic_order": "ferrimagnetic"}, "notes_on_the_results": {"notes": ["With 2% less and more volume (steps of 0.02 in ln V), and the shape and atoms relaxed, in the same magnetic order, the pressure changes by +3.79 and −3.57 GPa, which is a bulk modulus of 184 GPa.", "The integral of the spin density's size, which is 2.16 μB per atom, changes by −2.04% when squeezed and by +1.84% when stretched, so d ln m/d ln V is 0.97. The net moment changes by −0.185 and +0.143 μB per formula unit.", "The remaining notes are on the crystal's structure and ground state.", "The ground state leaves out spin–orbit coupling, which is strong on Rh, and can change or remove the moments, and with them the order and any gap."]}, "run_times": {"this_property": ["r²SCAN relaxation in a fixed cell, 3 runs (6 atoms, 10×10×10 k-mesh, spin-polarised): from 9 s (1 step) to 12 s (3 steps) on 16 vCPUs (AMD EPYC), summing to 33 s."]}}